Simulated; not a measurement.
{"formula": "PtF3", "space_group": "R-3", "property": "electric field gradients and quadrupole couplings", "method": {"name": "r²SCAN", "program": "dft", "known_error": "In our tests on 74 crystals, none a known magnet or with a U, 83 quadrupole couplings lay typically 10% from the measured ones, but small ones can be far off, and in four salts with nearly degenerate d orbitals Fe's Mössbauer splittings were mostly 1.6 to 3 times too large."}, "notes": ["The gradients are for atoms at rest. Vzz is the tensor's principal value of largest size. A site's number counts its element's sites in the structure's order.", "Spin–orbit coupling is left out, which can move the gradients at and beside Pt. In our tests it moved some heavy elements' by next to nothing, and Bi's in Bi₂Se₃ by over half.", "The gradients are those of the magnetic state, whose order, uneven filling of the orbitals or slight distortion can give a site a gradient or an asymmetry that the structure's symmetry forbids. Where it makes a site's atoms differ, the largest is given.", "The remaining notes are on the crystal's structure and ground state.", "With spin–orbit coupling a gap in r²SCAN is usually too narrow, so it needn't be nearer the real one than the gap without.", "The magnetic orders were compared without spin–orbit coupling, which is strong on Pt, and can change which is lowest.", "r²SCAN can choose the wrong magnetic order, or give one to a crystal that really has none."], "caution": "Some of these results are doubtful; see the notes after them.", "values": {"sites": {"Pt1": {"Vzz_1e21_V_per_m2": null}, "Pt2": {"Vzz_1e21_V_per_m2": null}, "F": {"Vzz_1e21_V_per_m2": 22.1, "asymmetry": 0.39, "Vzz_axis": "towards a neighbouring Pt"}}}, "structure": {"cell": {"a": 5.057, "c": 14.492}, "sites": [["Pt", "3a", 0, 0, 0], ["Pt", "3b", 0, 0, 0.5], ["F", "18f", 0.0237, 0.347, 0.2458]], "relaxed_in": "r²SCAN", "starting_structure": "a calculated one from the Open Quantum Materials Database"}, "ground_state": {"method": "r²SCAN", "program": "dft", "energy_above_hull_meV_per_atom": 26, "magnetic_order": "ferromagnetic"}, "notes_on_the_results": {"notes": ["In 10²¹ V/m², Vzz comes out as −2.54 (asymmetry 0.00) at Pt1 and −0.92 (asymmetry 0.00) at Pt2. That isn't given as a value, since it's what is left of large parts that cancel, on which our codes have disagreed.", "By Löwdin's projections, F's p orbital along the axis of Vzz holds 1.65 electrons, and the two across it 1.95 each on average. These counts move charge from anions to cations, so they compare only between sites with like neighbours, and to about 0.03 electron. In our tests such counts followed large changes of a gradient, but not always those of about 10%.", "The remaining notes are on the crystal's structure and ground state.", "Without a U, the gap in r²SCAN of a compound with moments on an open d shell can be several times too narrow."]}, "run_times": {"this_property": ["r²SCAN single point with electric field gradients (8 atoms, 8×8×8 k-mesh, spin-polarised): 12 s on 16 vCPUs (AMD EPYC).", "r²SCAN single point (8 atoms, 8×8×8 k-mesh, spin-polarised): 12 s on 16 vCPUs (AMD EPYC).", "Together these used 6.4 vCPU-minutes."]}}